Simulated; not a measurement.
{"formula": "RbMn3FeO8", "space_group": "Cm", "property": "altermagnetism and spin splitting", "method": {"name": "r²SCAN+U (U = 1.7 eV on Mn and 2.5 eV on Fe)", "program": "dft", "known_error": "Its classing of a given order agreed with a second analysis for all 137 antiferromagnets in our tests, so it is as sure as the calculated order and structure."}, "notes": ["The remaining notes are on the crystal's structure and ground state.", "In our tests on oxides, the gap in r²SCAN with a U missed measured ones by 0.5 eV on average, and was about as often too wide as too narrow.", "r²SCAN+U can choose the wrong magnetic order, or give one to a crystal that really has none."], "values": {"is_altermagnet": false, "largest_spin_moment_within_a_sphere_μB": 3.93}, "structure": {"cell": {"a": 13.908, "b": 2.924, "c": 9.908, "beta": 134.79}, "sites": [["Rb", "2a", 0, 0, 0], ["Mn", "2a", 0.1512, 0, 0.8131], ["Mn", "2a", 0.3341, 0, 0.4823], ["Mn", "2a", 0.6691, 0, 0.5172], ["Fe", "2a", 0.8487, 0, 0.185], ["O", "2a", 0.0494, 0, 0.3821], ["O", "2a", 0.299, 0, 0.6429], ["O", "2a", 0.3243, 0, 0.2902], ["O", "2a", 0.3366, 0, 0.0323], ["O", "2a", 0.6425, 0, 0.9278], ["O", "2a", 0.6631, 0, 0.7003], ["O", "2a", 0.7042, 0, 0.3624], ["O", "2a", 0.9546, 0, 0.6126]], "relaxed_in": "r²SCAN+U (U = 1.7 eV on Mn and 2.5 eV on Fe)", "starting_structure": "a guess, made by putting other elements into another crystal's structure, and relaxing or resizing it with learned potentials"}, "ground_state": {"method": "r²SCAN+U", "program": "dft", "energy_above_hull_meV_per_atom": 0, "magnetic_order": "antiferromagnetic"}, "notes_on_the_results": {"notes": ["In the calculated order, spins are parallel out to 2.94 Å, and opposed in all of the Fe–Mn1 pairs at 3.00 Å and in all of the Fe–Mn2 pairs at 3.42 Å. An element's sites are numbered as they come in the structure. The real crystal's pattern can be another.", "It isn't an altermagnet, since a translation takes one spin's atoms to the other's, which makes the two spins' bands the same at every k-point. None of the orders that were searched is one."]}}